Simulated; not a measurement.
{"formula": "C9H11Cu2N15", "space_group": "P-1", "property": "surface energy and band edges", "of": {"face": "(0 1 0)", "terminations": ["H (out of C2H2), with C (out of C2H2) at 0.96 Å, N at 1.48 Å, N at 1.75 Å, half a plane of C2H2 at 1.86 Å, H at 2.35 Å, H at 2.45 Å, C at 2.67 Å, 2 N (out of HN4) at 2.87 Å, C2HN at 3.25 Å, H at 3.65 Å, 2 N (out of CHN2) at 3.88 Å, 3 N at 4.53 Å, CuCH (out of CuCH2) at 4.72 Å and CuCH2 at 5.30 Å beneath it as cut", "H (out of CuCH2), with CH (out of CHN2) at 0.84 Å, C at 1.28 Å, HN2 (out of HN4) at 1.89 Å, 2 N at 2.49 Å, half a plane of C2H2 at 2.82 Å, N at 3.07 Å, Cu at 3.42 Å, CH2 (out of C2H2) at 3.78 Å, Cu at 4.14 Å, N at 4.30 Å, N at 4.49 Å, N at 4.57 Å, C2H (out of C2H2) at 4.70 Å and 2 N at 5.07 Å beneath it as cut"]}, "method": {"name": "r²SCAN+rVV10 on a slab", "program": "dft"}, "notes": ["The cut isn't flat, but goes round some atoms.", "The cut breaks 2.1 Cu–N (1.95 to 2.30 Å) bonds per nm², besides 1.1 H···N (1.81 Å) hydrogen bonds, for the two new faces together.", "The slab's two sides differ, so its energy and stress are their means, and any pair of numbers is in the order of the terminations.", "The slab is bare and stoichiometric. A learned potential (PET-OMat) chose its cut.", "The remaining notes are on the crystal's structure and ground state.", "r²SCAN makes azides too stable beside N₂. So an azide can seem stable though the real one would release energy by giving off N₂.", "Without a U, the gap in r²SCAN+rVV10 of a compound with moments on an open d shell can be several times too narrow.", "r²SCAN+rVV10 can choose the wrong magnetic order, or give one to a crystal that really has none."], "caution": "Some of these results are doubtful; see the notes after them.", "values": {"mean_surface_energy_J_per_m2": null, "ionisation_energy_eV": null, "electron_affinity_eV": null}, "structure": {"cell": {"a": 7.548, "b": 8.491, "c": 12.72, "alpha": 84.84, "beta": 80.42, "gamma": 72.65}, "sites": [["Cu", "2i", 0.1604, 0.042, 0.4139], ["Cu", "2i", 0.3103, 0.5445, 0.0826], ["C", "2i", 0.0152, 0.1917, 0.9861], ["C", "2i", 0.1062, 0.3815, 0.8858], ["C", "2i", 0.1801, 0.387, 0.3939], ["C", "2i", 0.2069, 0.1426, 0.9711], ["C", "2i", 0.2119, 0.2887, 0.2384], ["C", "2i", 0.2246, 0.4996, 0.3179], ["C", "2i", 0.2771, 0.2248, 0.6506], ["C", "2i", 0.4451, 0.9644, 0.6462], ["C", "2i", 0.4617, 0.2161, 0.6192], ["N", "2i", 0.0461, 0.659, 0.0676], ["N", "2i", 0.1077, 0.8614, 0.5191], ["N", "2i", 0.1103, 0.9404, 0.2625], ["N", "2i", 0.1721, 0.2543, 0.3429], ["N", "2i", 0.2034, 0.7262, 0.5449], ["N", "2i", 0.2297, 0.8606, 0.2017], ["N", "2i", 0.2444, 0.4363, 0.2195], ["N", "2i", 0.2609, 0.2648, 0.9083], ["N", "2i", 0.2704, 0.0651, 0.6676], ["N", "2i", 0.2567, 0.7275, 0.7889], ["N", "2i", 0.2915, 0.5978, 0.5698], ["N", "2i", 0.3363, 0.6591, 0.8566], ["N", "2i", 0.349, 0.7794, 0.1402], ["N", "2i", 0.4168, 0.5872, 0.929], ["N", "2i", 0.4345, 0.9476, 0.3834], ["H", "2i", 0.0807, 0.8696, 0.9688], ["H", "2i", 0.107, 0.4911, 0.8361], ["H", "2i", 0.1506, 0.0315, 0.694], ["H", "2i", 0.1572, 0.3912, 0.4795], ["H", "2i", 0.1528, 0.3284, 0.6623], ["H", "2i", 0.2152, 0.2077, 0.1769], ["H", "2i", 0.2427, 0.6187, 0.3267], ["H", "2i", 0.3063, 0.0333, 0.9991], ["H", "2i", 0.3987, 0.2618, 0.8815], ["H", "2i", 0.4793, 0.8317, 0.6513], ["H", "2i", 0.4777, 0.6836, 0.4013]], "relaxed_in": "r²SCAN+rVV10", "starting_structure": "a measured one from the Crystallography Open Database", "slab": {"atoms": 222, "thickness_A": 24.3, "surface_cell": {"a": 7.55, "b": 13.67, "gamma": 66.6}}}, "ground_state": {"method": "r²SCAN+rVV10", "program": "dft", "energy_above_hull_meV_per_atom": 306, "magnetic_order": "antiferromagnetic"}, "notes_on_the_results": {"notes": ["As cut, the slab has an electric field inside, from a polar cut or from charge that passes between its sides, and it wasn't relaxed. Another termination of this face needn't have one. Such a field tilts a slab's levels, and makes its energy depend on its thickness. So its figures are unreliable, and none is given as a value.", "The remaining notes are on the crystal's structure and ground state.", "Its volume ends 6% smaller than in the measured structure from which it began. The calculation leaves out thermal and zero-point expansion."], "on_the_method": {"known_error": "None applies, since it gives no value."}}, "run_times": {"this_property": ["The learned potential PET-OMat, first guess at the structure, which DFT may not use (74 atoms): 51 s on 4 vCPUs (AMD EPYC).", "The learned potential PET-OMat, screening and relaxations of candidate slabs, 8 runs: from 10 s (at most 96 atoms) to 15 min (at most 200 atoms, 7 faces) on 16 vCPUs, summing to 47 min.", "r²SCAN+rVV10 relaxation in a fixed cell, 6 runs (spin-polarised, cell with vacuum): from 99 s (74 atoms, 6 k-points, 14 steps) to 23 min (222 atoms, 6 k-points, 15 steps) on 16 vCPUs (Intel Xeon), summing to 84 min.", "r²SCAN+rVV10 relaxation in a fixed cell (222 atoms, 15 k-points, spin-polarised, cell with vacuum, 11 steps): 19 min on 32 vCPUs (Intel Xeon).", "r²SCAN+rVV10 single point, 14 runs (spin-polarised): from 26 s (74 atoms, 4 k-points, cell with vacuum) to 15 min (148 atoms, 32 k-points, cell with vacuum) on 16 vCPUs, summing to 65 min.", "r²SCAN+rVV10 single point, 2 runs (222 atoms, 32 k-points, spin-polarised, cell with vacuum): 14 to 31 min each on 32 vCPUs (Intel Xeon).", "r²SCAN+rVV10 single point with band energies, 3 runs (spin-polarised): from 1.7 min (74 atoms, 12 k-points, bands at 1 k-point) to 8.5 min (222 atoms, 8 k-points, bands at 17 k-points, cell with vacuum) on 16 vCPUs (Intel Xeon), summing to 16 min.", "r²SCAN+rVV10 single point with band energies (222 atoms, 32 k-points, bands at 17 k-points, spin-polarised, cell with vacuum): 18 min on 32 vCPUs (Intel Xeon).", "HSE06 single point with band energies (74 atoms, 12 k-points, bands at 1 k-point, spin-polarised): 94 s on 32 vCPUs (Intel Xeon).", "HSE06 single point, 2 runs (spin-polarised, cell with vacuum): 1.7 min (74 atoms, 4 k-points) and 36 min (148 atoms, 6 k-points) on 16 vCPUs (Intel Xeon).", "HSE06 single point (148 atoms, 6 k-points, spin-polarised, cell with vacuum): 18 min on 32 vCPUs (Intel Xeon).", "Together these used 121 vCPU-hours.", "These runs were for 4 cuts of its faces together."]}}